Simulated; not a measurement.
{"formula": "TiGeTe6", "space_group": "C2/m", "property": "vacancy", "of": {"defect": "Ti vacancy", "charge": 0}, "method": {"name": "r²SCAN+rVV10 supercell, relaxed in a fixed cell", "program": "dft", "known_error": "In 25 pure metals the vacancy's energy was 0.3 eV from the measured one on average and up to 1.1 eV off, and five vacancies other than O's in compounds with a gap were 0.2 to 1.1 eV too low; no alloy or metallic compound was checked, and of magnetic compounds only two oxides, whose O vacancies were 0.3 and 0.9 eV too high."}, "notes": ["It is in a supercell of 80 atoms that repeats every 12.1 Å.", "In the compound the chemical potential of Ti is at most its element's, and wherever it is lower, the vacancy costs less by as much.", "This functional tends to spread holes that may really be localised, with a distortion and a deep level, and no starting structure was made to localise a single one.", "Only the neutral defect was calculated, though in a crystal with a gap a charged one may cost less.", "The values leave out spin–orbit coupling."], "caution": "The crystal's structure or ground state is in some doubt; see the notes after the results.", "values": {"formation_energy_with_its_atom_put_in_its_element_eV": 4.03, "the_same_with_no_atom_moved_eV": 5.1, "element_as": "ω-Ti (space group P6/mmm, lower in r²SCAN+rVV10 than its usual form)", "change_of_net_moment_muB": 0.0}, "structure": {"cell": {"a": 14.289, "b": 3.916, "c": 17.631, "beta": 104.96}, "sites": [["Ti", "4i", 0.2357, 0, 0.2598], ["Ge", "4i", 0.2203, 0, 0.4066], ["Te", "4i", 0.0893, 0, 0.1163], ["Te", "4i", 0.1281, 0, 0.6545], ["Te", "4i", 0.1831, 0, 0.8202], ["Te", "4i", 0.3456, 0, 0.9812], ["Te", "4i", 0.3746, 0, 0.5361], ["Te", "4i", 0.4149, 0, 0.7459]], "relaxed_in": "r²SCAN+rVV10", "starting_structure": "a calculated one from the Materials Project"}, "ground_state": {"method": "r²SCAN+rVV10", "program": "dft", "energy_above_hull_meV_per_atom": 0, "magnetic_order": "none"}, "notes_on_the_results": {"notes": ["Relaxing moves the nearest atoms: 1 Ge by 0.36 Å inwards; 7 Te by between 1.44 Å inwards and 0.29 Å outwards. The distances that shorten by 0.4 Å or more, to under 3.6 Å, are 2 Te–Te from 3.71 to 3.10 Å, 2 Ge–Te from 3.30 to 2.90 Å, 2 Te–Te from 3.56 to 3.14 Å and 1 Ge–Te from 4.98 to 3.46 Å.", "The crystal's gap in r²SCAN+rVV10 is 0.38 eV, and the vacancy leaves 2.0 holes in the valence band or near it. Electrons or holes crowd the band of so small a cell, and an estimate of that, 0.04 eV, has been taken off the energy.", "A learned potential (PET-OMat) gave DFT its first guess, and found no other low minimum by pushing the atoms around this vacancy. Ten further starting structures for DFT had a new bond or two between the vacancy's anions, or one anion moved into the empty site. Those gave no clearly lower form. Also relaxed: the same site from the undistorted crystal, 0.38 eV higher (its largest move is Ge's 0.48 Å); the same site from a starting structure with an anion in the empty site, 0.42 eV higher (its largest move is Te's 2.94 Å and its shortest new contact is Ge–Te at 2.78 Å); the same site from a starting structure with bonded anions, 0.57 eV higher (its largest move is Te's 0.67 Å and its shortest new contact is Te–Te at 2.86 Å); the same site from a starting structure with an anion in the empty site, 0.58 eV higher; the same site from a starting structure with an anion in the empty site, 0.59 eV higher.", "The remaining notes are on the crystal's structure and ground state.", "In r²SCAN+rVV10, a gap as narrow as this crystal's is often half the real one, or less."]}, "run_times": {"this_property": ["The learned potential PET-OMat, relaxations of a supercell with a vacancy (79 atoms, 1 defect position): 1.7 min on 16 vCPUs (AMD EPYC).", "r²SCAN+rVV10 relaxation in a fixed cell, 17 runs (9 k-points): from 1.9 min (80 atoms, 6 steps) to 13 min (79 atoms, 22 steps) on 16 vCPUs, summing to 1.7 h.", "r²SCAN+rVV10 single point, 35 runs: from 6 s (16 atoms, 90 k-points) to 4.8 min (79 atoms, 9 k-points, spin-polarised) on 16 vCPUs, summing to 1.8 h.", "r²SCAN+rVV10 single point (16 atoms, 45 k-points): 16 s on 4 vCPUs (AMD EPYC).", "Together these used 57 vCPU-hours.", "Its runs, timed or not, include those on the perfect crystal, but not any shared ones behind its element's energy."]}}